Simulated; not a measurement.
{"formula": "HgZrSe2", "space_group": "R-3m", "property": "effective masses", "method": {"name": "r²SCAN+rVV10 without spin–orbit coupling or phonons, as the bare bands' conductivity masses, averaged over each edge's carriers at 300 K", "program": "The DFT code and BoltzTraP2 26.3.1", "known_error": "In our tests against HSE06 with spin–orbit coupling, r²SCAN's mean masses were 8% off for the electrons of 12 semiconductors and 13% off for the holes of nine, which were mostly too light."}, "notes": ["A carrier's mass is the harmonic mean over directions.", "The distance to the next band is the least at one k-point, among the states within 0.1 eV of the edge.", "Coordinates of k are in the reciprocal axes of the conventional cell."], "caution": "The crystal's structure or ground state is in some doubt; see the notes after the results.", "structure": {"cell": {"a": 3.749, "c": 26.48}, "sites": [["Hg", "3a", 0, 0, 0], ["Zr", "3b", 0, 0, 0.5], ["Se", "6c", 0, 0, 0.2268]], "relaxed_in": "r²SCAN+rVV10", "starting_structure": "a calculated one from the Alexandria database"}, "values": {"electron_mass_mₑ": 0.31, "electron_masses_by_direction_mₑ": {"in the ab plane": 0.3, "along c": 0.33}, "electron_density_of_states_mass_mₑ": 0.93, "effective_density_of_conduction_states_at_300_K_per_cm3": 2.3e+19, "conduction_bottom_at": "zone-boundary point k = (0.5, 0, 0.5)", "distance_to_the_next_conduction_band_eV": 2.16, "hole_mass_mₑ": 0.33, "hole_masses_by_direction_mₑ": {"in the ab plane": 0.8, "along c": 0.15}, "hole_density_of_states_mass_mₑ": 2.0, "effective_density_of_valence_states_at_300_K_per_cm3": 6.9e+19, "valence_top_at": "zone-boundary point k = (0.5, 0, 0.5)", "distance_to_the_next_valence_band_eV": 0.17}, "ground_state": {"method": "r²SCAN+rVV10", "program": "dft", "energy_above_hull_meV_per_atom": 42, "magnetic_order": "none"}, "notes_on_the_results": {"notes": ["The remaining notes are on the crystal's structure and ground state.", "The crystal's strongest bonds, judged by their lengths, formed layers before its relaxation, and now form a three-dimensional network.", "In r²SCAN+rVV10, a gap as narrow as this crystal's is often half the real one, or less."]}, "run_times": {"this_property": ["r²SCAN+rVV10 single point with band energies, 6 runs (4 atoms, 338 k-points): from 9 s (bands at 66 k-points) to 19 s (bands at 320 k-points) on 4 vCPUs, summing to 92 s.", "BoltzTraP2, band interpolation and Boltzmann transport (4 atoms, 4 bands, 658 irreducible k-points): 37 s on 4 vCPUs (Intel Xeon).", "Together these used 8.6 vCPU-minutes."]}}